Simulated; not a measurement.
{"formula": "FeTe", "space_group": "Cmme", "property": "relaxed structure and formation energy", "method": {"name": "r²SCAN+rVV10", "program": "dft", "known_error": "On layered crystals in our tests, it missed measured formation enthalpies by 0.08 eV per atom and volumes by 1.9% on average. Its competing phases and elements may have used any of our builds. Put on one zero, their energies agreed within 0.13 meV per atom in nine of ten, but about one magnetic run in fifty ended in another state."}, "notes": ["A learned potential took the relaxation's first steps, and DFT finished it. No distortion of lower symmetry was looked for, except any that an order of spins or orbitals brings, so the crystal may be unstable against one.", "The values with spin–orbit coupling rest on a further run, with no atom moved and the spins started along c. All the others leave it out.", "The hull is built from a list of measured and predicted phases of these elements, in the same method. Most of those were relaxed by a learned potential and then loosely by DFT, which in a few left the potential's cell as it was.", "In our tests the cohesive energies of 22 transition metals missed by 0.4 eV per atom on average, and a compound carries its elements' errors in proportion.", "The formation energy is relative to ferromagnetic bcc Fe and trigonal Te.", "Its gap is called direct or indirect in the zone of the magnetic cell, which is twice as large as the crystal's primitive cell and folds its bands.", "In square sheets of Fe in tetrahedra, r²SCAN gives moments that are too large, and often a gap. Real crystals with such sheets are mostly metals, with smaller moments or, as in FeSe and LiFeAs, no magnetic order.", "r²SCAN+rVV10 can choose the wrong magnetic order, or give one to a crystal that really has none."], "caution": "Some of these results are doubtful; see the notes after them.", "values": {"formation_energy_eV_per_atom": -0.103, "energy_above_hull_meV_per_atom": 0, "cohesive_energy_eV_per_atom": 3.82, "band_gap_eV": 0.46, "gap_is_direct": false, "least_direct_gap_eV": 0.48, "density_g_per_cm3": 6.06, "volume_Å3_per_atom": 25.14, "magnetic_order": "antiferromagnetic", "kind_of_order_is_decided_in_this_method": true, "net_moment_μB_per_formula_unit": 0.0, "formation_energy_with_spin_orbit_eV_per_atom": -0.095, "band_gap_with_spin_orbit_eV": 0.47, "dimensions_of_bonding": 2, "is_polar": false, "nearest_neighbours_Å": {"Fe–Te": 2.61}, "neighbours": {"Fe": "4 Te at 2.61 Å and 4 Fe (2 at 2.75 and 2 at 2.94 Å) [FeTe₄ tetrahedron, angles 101 to 116°]", "Te": "4 Fe at 2.61 Å"}, "lowest_mixture_of_other_formulas": [{"formula": "FeTe2", "space_group": "Pnnm", "share_of_atoms": 0.75, "formation_energy_eV_per_atom": -0.103, "structure_is_from": "the Materials Project"}, {"formula": "Fe", "share_of_atoms": 0.25}], "energy_above_that_mixture_meV_per_atom": -26}, "measured": ["The measured magnetic order is antiferromagnetic, bicollinear, in a monoclinic phase that forms on cooling, by neutron diffraction, on single crystals of Fe₁.₀₆Te, at low temperature, for the crystal whose published structure has space group P4/nmm (Fobes et al., arXiv:1509.05930, 2015).", "The measured Néel temperature is 67 K, with 2% excess iron, by SQUID magnetometry, on a single crystal, for the crystal whose published structure has space group P4/nmm (Um et al., arXiv:1202.0375, 2012).", "The measured Sommerfeld coefficient is 33.4 mJ/K² per mole of formula units, with 8 to 12% excess iron, at a low temperature, from the heat capacity, on a single crystal, for the crystal whose published structure has space group P4/nmm (Kim et al., Nature Communications, 2023).", "A real order can be non-collinear, or repeat over a longer distance than any of the few arrangements that are calculated.", "Measured on FeTe (P4/nmm): cohesive energy 650 kJ/mol (heats of formation).", "Measured on FeTe (P4/nmm): cohesive energy 3.37 eV per atom (heats of formation).", "Measured on FeTe (tetragonal, P4/nmm): density 6.8 g/cm³ (298 K).", "Measured on FeTe (P4/nmm): density 6.8 g/cm³.", "Measured on FeTe (P63/mmc): volume 17.67 Å³/atom (diffraction)."], "structure": {"cell": {"a": 5.499, "b": 5.883, "c": 6.217}, "sites": [["Fe", "4a", 0.25, 0, 0], ["Te", "4g", 0, 0.25, 0.2675]], "relaxed_in": "r²SCAN+rVV10", "before_relaxation": {"source": "a calculated one from the Materials Project", "space_group": "P4/nmm", "origin_choice": 2, "cell": {"a": 3.656, "c": 6.515}, "sites": [["Fe", "2a", 0.75, 0.25, 0], ["Te", "2c", 0.25, 0.25, 0.2797]]}}, "notes_on_the_results": {"notes": ["The crystal's relaxation began in space group P4/nmm with 4 atoms in the primitive cell, and didn't keep that symmetry.", "Through its 4 Te, Fe shares edges with 4 Fe, and corners with 4 Fe (Fe–Te–Fe 101°).", "The strongest bonds, judged by their lengths, form layers, and the shortest contact between those is Te–Te at 3.99 Å.", "Only estimates put some other structures of this formula higher, so one may still be lower. They rest partly on a stored DFT result in the DFT code's r²SCAN, shifted by a fit to the scale of the DFT code's r²SCAN+rVV10, and partly on a structure that a learned potential relaxed, and DFT didn't."]}, "run_times": {"relaxation_and_ground_state": ["r²SCAN+rVV10 single point, 16 runs: from 3 s (4 atoms, 100 k-points, spin-polarised) to 25 s (16 atoms, 128 k-points, spin-polarised, light settings) on 4 vCPUs, summing to 2.8 min.", "r²SCAN+rVV10 single point, 9 runs (spin-polarised, light settings): from 4 s (8 atoms, 245 k-points) to 12 s (8 atoms, 256 k-points) on 16 vCPUs, summing to 67 s.", "r²SCAN+rVV10 relaxation, 6 runs: from 9 s (4 atoms, 400 k-points, 2 steps) to 48 s (8 atoms, 192 k-points, spin-polarised, 6 steps) on 4 vCPUs, summing to 2.3 min.", "r²SCAN+rVV10 relaxation, 17 runs (spin-polarised): from 8 s (8 atoms, 200 k-points, 2 steps) to 67 s (8 atoms, 1,200 k-points, 7 steps) on 16 vCPUs, summing to 6.7 min.", "r²SCAN+rVV10 relaxation, 2 runs (8 atoms, spin-polarised): 5 s (224 k-points, 9 steps) and 7 s (1,200 k-points, 6 steps) on one H100 GPU.", "r²SCAN+rVV10 single point, 5 runs (4 atoms, spin-polarised): from 14 s (96 k-points) to 25 s (490 k-points, light settings) on 4 vCPUs (AMD EPYC), summing to 95 s.", "r²SCAN+rVV10 single point (8 atoms, 243 k-points, spin-polarised, light settings): 16 s on 16 vCPUs (AMD EPYC).", "r²SCAN+rVV10 relaxation, 2 runs (4 atoms, spin-polarised): 8 s (392 k-points, 6 steps) and 11 s (384 k-points, 8 steps) on 16 vCPUs (AMD EPYC).", "r²SCAN+rVV10 single point with band energies, 3 runs (8 atoms, 200 k-points, spin-polarised): from 7 s (bands at 11 k-points) to 11 s (bands at 116 k-points) on 16 vCPUs (AMD EPYC), summing to 26 s.", "r²SCAN+rVV10 single point with band energies (8 atoms, 72 k-points, bands at 11 k-points, spin-polarised): 12 s on 4 vCPUs (AMD EPYC).", "r²SCAN+rVV10+SOC single point with band energies (8 atoms, 72 k-points, bands at 11 k-points): 48 s on 16 vCPUs (AMD EPYC).", "Together these used 3.0 vCPU-hours and 12 s of an H100."]}}